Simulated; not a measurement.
{"formula": "YP5", "space_group": "P2_1/m", "property": "spin–orbit splittings at the band edges", "method": {"name": "r²SCAN with spin–orbit coupling", "program": "dft", "known_error": "In our tests on 11 semiconductors with no atom heavier than tellurium, r²SCAN's split-off energies were typically 5% under the measured ones (in Carrier and Wei, arXiv:cond-mat/0403409), while its gaps are usually too narrow, and its spin splittings have had only one test against measurement (Sakano et al., arXiv:1205.3005)."}, "notes": ["The bands, and so the gap, were made self-consistent with spin–orbit coupling, with no atom moved.", "The crystal has an inversion, which with time reversal keeps every level twofold, so no band's spins are split.", "Coordinates of k are in the reciprocal axes of the conventional cell."], "caution": "The crystal's structure or ground state is in some doubt; see the notes after the results.", "values": {"r²SCAN_gap_without_the_coupling_eV": 0.33, "r²SCAN_gap_with_the_coupling_eV": 0.33, "valence_top_at": "zone-boundary point k = (0.5, 0, 0)", "conduction_bottom_at": "near k = (0, 0.08, 0.5)", "valence_spin_splitting_meV": 0, "valence_spin_splitting_coefficient_α_eV_Å": 0, "conduction_spin_splitting_meV": 0, "conduction_spin_splitting_coefficient_α_eV_Å": 0}, "structure": {"cell": {"a": 4.97, "b": 9.419, "c": 5.367, "beta": 102.24}, "sites": [["Y", "2e", 0.0031, 0.25, 0.3476], ["P", "2e", 0.2811, 0.25, 0.8938], ["P", "4f", 0.288, 0.5287, 0.4035], ["P", "4f", 0.3846, 0.5919, 0.0456]], "relaxed_in": "r²SCAN", "starting_structure": "a calculated one from the Materials Project"}, "ground_state": {"method": "r²SCAN", "program": "dft", "energy_above_hull_meV_per_atom": 0, "magnetic_order": "none"}, "notes_on_the_results": {"notes": ["Without the coupling, neither edge is a threefold level that lies clear of the other bands, so no split-off energy is given.", "The remaining notes are on the crystal's structure and ground state.", "In r²SCAN, a gap as narrow as this crystal's is often half the real one, or less."]}, "run_times": {"this_property": ["r²SCAN+SOC single point with band energies (12 atoms, 60 k-points, with a search for the band edges): 2.0 min on 16 vCPUs (AMD EPYC)."]}}